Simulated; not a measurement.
{"material": "amorphous Al₀.₅Sc₀.₅O₀.₉₁N₀.₃₉ on 4H-SiC", "family": "amorphous insulators on GaN and silicon carbide", "design": {"channel": "4H-SiC", "host": "Al", "guest": "Sc", "share": 0.5, "nitrogen": 0.3}, "what": "one cell of amorphous Al₀.₅Sc₀.₅O₀.₉₁N₀.₃₉", "formula": "Al26Sc26N20O48", "method": "Quenched from the melt with the learned potential PET-MAD, which also gave the vibrations, and relaxed with its cell in r²SCAN (our DFT code). The gap with vibrations is from one snapshot, so its difference from the gap at rest is noisy. A gap is at Γ. It passes over one filled level for every 20 anions, and up to as many empty ones that are spread over fewer than ten atoms. The optical permittivity is from r²SCAN in VASP.", "check_against_measurements": {"summary": "Barriers for holes were compared with 18 photoemission values from three groups, mostly of simple oxides on GaN. A change of insulator within one group's values was 0.63 eV off, against 1.03 eV for predicting no change, but among the metal oxides alone it was hardly better than predicting no change. Barriers for electrons failed the same check (1.6 eV off, no better than no change), and oxynitrides, the interface's own dipole and the other properties are unchecked.", "properties": {"barrier for holes": {"bar": "missed, with an error in a change of 0.63 eV, where 0.5 was allowed and predicting no change gives 1.03", "least_change_taken_as_resolved": "0.65 eV"}}, "failed": {"barrier for electrons": "an error in a change of 1.63 eV, against a bar of 0.50 and 1.60 for predicting no change"}}, "known_limit": "Against 12 measured cases on GaN and SiC, ten of this method's conduction edges were within about 0.8 eV, as often high as low. MgO's was about 3 eV too low, and that of an oxide of Al and Ti 1.5 eV too high. So a change in the barrier for electrons between insulators was no better than predicting none.", "caveats": ["By our own rule, a cell is partly crystallised if its cations' strongest Bragg peak is over half a perfect crystal's. Glassy ones have 0.15 to 0.4 of it, and some lie between.", "The hybrid's gaps of these glasses can miss those of real films by about 2 eV either way. Silica's is 9.9 eV against a measured 8.9 (Afanas'ev and Stesmans, 2000), and MgO's barriers on GaN are 2.3 eV for holes and 0.1 for electrons, against a measured 1.2 and 2.8 (Supardan and colleagues, 2019)."], "quench_ps": 14.1, "partly_crystallised": false, "gap_ev": {"r2scan": 3.335, "hse06": 4.26, "dielectric_dependent_pbe0": 4.931, "dielectric_dependent_pbe0_with_vibrations": 4.934}, "cations": {"Al": {"anions_around": 4.115, "median_bond_angstrom": 1.835}, "Sc": {"anions_around": 5.885, "median_bond_angstrom": 2.139}}, "largest_force_left_ev_angstrom": 0.03, "structure_from_learned_potential": {"lattice_angstrom": [[11.279, 0.0, 0.0], [0.0, 11.279, 0.0], [0.0, 0.0, 11.279]], "sites_fractional": [["Al", 0.7074, 0.5183, 0.8782], ["N", 0.4904, 0.8301, 0.9544], ["Al", 0.2164, 0.6224, 0.7831], ["O", 0.0792, 0.5718, 0.8563], ["N", 0.0988, 0.2094, 0.0206], ["N", 0.7415, 0.9402, 0.3173], ["O", 0.6558, 0.4652, 0.2203], ["Al", 0.9009, 0.3201, 0.3536], ["O", 0.8233, 0.3577, 0.4907], ["Al", 0.7317, 0.0772, 0.6899], ["N", 0.3265, 0.3354, 0.9818], ["Sc", 0.5307, 0.3504, 0.2076], ["N", 0.595, 0.7324, 0.1899], ["N", 0.2219, 0.7904, 0.8171], ["Sc", 0.3089, 0.9474, 0.452], ["N", 0.0206, 0.0037, 0.1305], ["O", 0.9862, 0.457, 0.6287], ["N", 0.558, 0.699, 0.7036], ["O", 0.7348, 0.8291, 0.8427], ["O", 0.8153, 0.0993, 0.5569], ["O", 0.3368, 0.1324, 0.4987], ["O", 0.4625, 0.2546, 0.7977], ["O", 0.1368, 0.2586, 0.4922], ["O", 0.5404, 0.7547, 0.437], ["O", 0.6681, 0.1672, 0.3525], ["Al", 0.7959, 0.0795, 0.3996], ["Sc", 0.1592, 0.4201, 0.5654], ["O", 0.8512, 0.1473, 0.9887], ["Al", 0.5864, 0.3154, 0.7086], ["Al", 0.5645, 0.954, 0.0179], ["Sc", 0.0986, 0.7672, 0.5477], ["Sc", 0.6105, 0.6106, 0.3323], ["Sc", 0.9759, 0.9937, 0.6294], ["O", 0.2131, 0.05, 0.3117], ["Sc", 0.2048, 0.1495, 0.625], ["O", 0.9789, 0.4576, 0.3804], ["Al", 0.4493, 0.3947, 0.4763], ["Sc", 0.2577, 0.7326, 0.2527], ["O", 0.3774, 0.84, 0.5985], ["O", 0.4979, 0.9777, 0.4451], ["Sc", 0.7163, 0.2441, 0.9324], ["Al", 0.0309, 0.8426, 0.1107], ["Al", 0.3317, 0.3567, 0.8208], ["O", 0.3319, 0.1837, 0.1681], ["Sc", 0.7779, 0.7553, 0.1806], ["O", 0.3603, 0.6544, 0.0585], ["N", 0.5859, 0.6122, 0.9372], ["N", 0.5083, 0.0237, 0.1563], ["Sc", 0.0345, 0.9983, 0.3162], ["O", 0.2945, 0.4277, 0.4408], ["Al", 0.9365, 0.6385, 0.9604], ["O", 0.9329, 0.3367, 0.8167], ["O", 0.7174, 0.9492, 0.0575], ["O", 0.1941, 0.3512, 0.2352], ["Al", 0.965, 0.486, 0.7836], ["Al", 0.2748, 0.487, 0.2824], ["Al", 0.479, 0.094, 0.7728], ["Sc", 0.6759, 0.0782, 0.1922], ["Al", 0.5161, 0.6958, 0.0581], ["Al", 0.2226, 0.2832, 0.0964], ["N", 0.7176, 0.2301, 0.7454], ["O", 0.9859, 0.8158, 0.7068], ["Sc", 0.2545, 0.2302, 0.3618], ["Al", 0.3382, 0.0215, 0.1917], ["Al", 0.7892, 0.4605, 0.1308], ["O", 0.7474, 0.8478, 0.5846], ["O", 0.1796, 0.8015, 0.1036], ["Sc", 0.5638, 0.8589, 0.5799], ["O", 0.5493, 0.0733, 0.9116], ["N", 0.5237, 0.5309, 0.4974], ["O", 0.7763, 0.5935, 0.5879], ["N", 0.9294, 0.1533, 0.3288], ["N", 0.6095, 0.4661, 0.7492], ["O", 0.853, 0.0252, 0.7756], ["N", 0.9661, 0.7993, 0.9655], ["O", 0.1547, 0.5862, 0.2493], ["O", 0.2088, 0.6107, 0.6231], ["O", 0.2203, 0.783, 0.4232], ["Sc", 0.8316, 0.8038, 0.4292], ["Sc", 0.5468, 0.8755, 0.298], ["N", 0.8819, 0.594, 0.1072], ["Sc", 0.387, 0.6646, 0.4987], ["Sc", 0.8435, 0.9437, 0.935], ["Sc", 0.4398, 0.176, 0.0213], ["O", 0.3945, 0.4562, 0.1678], ["O", 0.4523, 0.2892, 0.3557], ["Sc", 0.9539, 0.1844, 0.1366], ["Sc", 0.5209, 0.1502, 0.4606], ["O", 0.5967, 0.2395, 0.0807], ["O", 0.336, 0.0423, 0.7578], ["O", 0.2848, 0.0032, 0.0374], ["O", 0.5171, 0.2907, 0.5734], ["O", 0.8659, 0.3388, 0.1971], ["O", 0.3616, 0.8841, 0.2697], ["O", 0.3688, 0.6165, 0.329], ["O", 0.0237, 0.1644, 0.6816], ["O", 0.742, 0.4087, 0.9856], ["Al", 0.3581, 0.4986, 0.0148], ["Al", 0.1335, 0.0488, 0.021], ["O", 0.9699, 0.7968, 0.247], ["N", 0.8471, 0.5877, 0.832], ["Sc", 0.818, 0.7351, 0.7089], ["N", 0.165, 0.9634, 0.6018], ["Al", 0.2792, 0.9041, 0.7048], ["O", 0.9738, 0.9134, 0.4678], ["Al", 0.0668, 0.8435, 0.8421], ["Al", 0.4951, 0.5727, 0.8019], ["Sc", 0.3066, 0.8196, 0.9804], ["Al", 0.893, 0.5203, 0.5055], ["N", 0.3443, 0.526, 0.8384], ["N", 0.7843, 0.6574, 0.3307], ["O", 0.2354, 0.3261, 0.702], ["O", 0.9722, 0.6665, 0.4813], ["O", 0.0739, 0.0005, 0.8798], ["Al", 0.5967, 0.7616, 0.8519], ["Sc", 0.9936, 0.179, 0.8624], ["O", 0.5803, 0.035, 0.6668], ["Sc", 0.878, 0.2784, 0.6399], ["Al", 0.6261, 0.5675, 0.6163], ["Sc", 0.9767, 0.6092, 0.2782]]}, "structure_after_r2scan": {"lattice_angstrom": [[11.147, 0.228, -0.027], [0.228, 11.317, -0.019], [-0.027, -0.019, 11.287]], "sites_fractional": [["Al", 0.7153, 0.5145, 0.878], ["N", 0.4886, 0.8272, 0.9559], ["Al", 0.2197, 0.623, 0.7827], ["O", 0.0842, 0.5713, 0.8556], ["N", 0.0904, 0.2076, 0.0189], ["N", 0.7402, 0.9466, 0.318], ["O", 0.6614, 0.4659, 0.2212], ["Al", 0.9135, 0.3234, 0.3559], ["O", 0.8275, 0.3641, 0.4871], ["Al", 0.7305, 0.0783, 0.687], ["N", 0.3149, 0.3363, 0.9811], ["Sc", 0.5472, 0.3422, 0.2236], ["N", 0.5956, 0.7327, 0.1906], ["N", 0.2236, 0.7906, 0.8161], ["Sc", 0.3081, 0.9487, 0.4542], ["N", 0.0175, 0.0028, 0.1305], ["O", 0.9854, 0.4614, 0.6289], ["N", 0.5584, 0.698, 0.7044], ["O", 0.7322, 0.8305, 0.8391], ["O", 0.8091, 0.1025, 0.5527], ["O", 0.3339, 0.1328, 0.4985], ["O", 0.4636, 0.2567, 0.8022], ["O", 0.1309, 0.2632, 0.4897], ["O", 0.5414, 0.7548, 0.4384], ["O", 0.6604, 0.1761, 0.3425], ["Al", 0.7921, 0.0886, 0.396], ["Sc", 0.1548, 0.4253, 0.5589], ["O", 0.841, 0.1436, 0.99], ["Al", 0.5846, 0.3157, 0.7098], ["Al", 0.5599, 0.95, 0.0192], ["Sc", 0.1021, 0.7665, 0.5466], ["Sc", 0.6124, 0.6101, 0.3332], ["Sc", 0.9753, 0.9935, 0.6255], ["O", 0.2106, 0.0509, 0.3135], ["Sc", 0.2007, 0.1544, 0.6243], ["O", 0.9911, 0.4594, 0.3861], ["Al", 0.4465, 0.3958, 0.4783], ["Sc", 0.2668, 0.7302, 0.2512], ["O", 0.378, 0.8424, 0.6011], ["O", 0.4976, 0.9774, 0.4471], ["Sc", 0.7046, 0.2443, 0.9337], ["Al", 0.0295, 0.8419, 0.1108], ["Al", 0.3269, 0.3588, 0.8208], ["O", 0.3205, 0.1802, 0.1671], ["Sc", 0.7792, 0.7516, 0.1771], ["O", 0.3643, 0.6494, 0.0616], ["N", 0.5929, 0.6116, 0.9371], ["N", 0.505, 0.0235, 0.1569], ["Sc", 0.0341, 0.9989, 0.3153], ["O", 0.2916, 0.4322, 0.4393], ["Al", 0.9406, 0.6384, 0.9592], ["O", 0.9353, 0.3395, 0.8137], ["O", 0.7156, 0.9382, 0.0593], ["O", 0.1907, 0.3556, 0.2342], ["Al", 0.9708, 0.4861, 0.7836], ["Al", 0.2807, 0.4842, 0.2801], ["Al", 0.4762, 0.0959, 0.7758], ["Sc", 0.675, 0.0724, 0.1885], ["Al", 0.519, 0.6922, 0.0582], ["Al", 0.212, 0.2853, 0.0951], ["N", 0.7197, 0.2289, 0.7476], ["O", 0.9886, 0.816, 0.7045], ["Sc", 0.252, 0.231, 0.3593], ["Al", 0.3341, 0.0197, 0.1911], ["Al", 0.7935, 0.4617, 0.13], ["O", 0.7496, 0.8504, 0.5835], ["O", 0.18, 0.7994, 0.1052], ["Sc", 0.5641, 0.858, 0.583], ["O", 0.546, 0.0716, 0.9155], ["N", 0.5264, 0.5275, 0.4981], ["O", 0.776, 0.5968, 0.5871], ["N", 0.9288, 0.155, 0.3294], ["N", 0.6164, 0.4639, 0.7496], ["O", 0.8524, 0.0215, 0.7728], ["N", 0.9658, 0.7983, 0.9648], ["O", 0.1617, 0.5891, 0.2451], ["O", 0.212, 0.6133, 0.623], ["O", 0.2291, 0.7797, 0.4242], ["Sc", 0.8333, 0.8077, 0.4263], ["Sc", 0.5474, 0.8767, 0.2995], ["N", 0.8842, 0.5933, 0.1051], ["Sc", 0.3881, 0.667, 0.4981], ["Sc", 0.8391, 0.9427, 0.933], ["Sc", 0.4349, 0.1795, 0.027], ["O", 0.402, 0.4438, 0.1678], ["O", 0.4452, 0.2876, 0.3596], ["Sc", 0.9478, 0.184, 0.1351], ["Sc", 0.5172, 0.1487, 0.464], ["O", 0.5934, 0.2389, 0.0843], ["O", 0.3329, 0.046, 0.758], ["O", 0.2814, 0.9977, 0.0382], ["O", 0.5121, 0.29, 0.5767], ["O", 0.8775, 0.3455, 0.2008], ["O", 0.3623, 0.8837, 0.2694], ["O", 0.379, 0.6105, 0.3263], ["O", 0.018, 0.1635, 0.6796], ["O", 0.7466, 0.4045, 0.9875], ["Al", 0.3584, 0.4937, 0.0184], ["Al", 0.1294, 0.047, 0.0206], ["O", 0.9667, 0.7932, 0.2435], ["N", 0.8496, 0.5888, 0.8323], ["Sc", 0.8204, 0.7354, 0.7063], ["N", 0.1643, 0.9664, 0.5995], ["Al", 0.2782, 0.9075, 0.7072], ["O", 0.9768, 0.9118, 0.464], ["Al", 0.0655, 0.8431, 0.8416], ["Al", 0.4991, 0.5718, 0.8045], ["Sc", 0.3054, 0.8171, 0.9811], ["Al", 0.8941, 0.5257, 0.5032], ["N", 0.3492, 0.5243, 0.8414], ["N", 0.7886, 0.6566, 0.3317], ["O", 0.2332, 0.3298, 0.6989], ["O", 0.9743, 0.6684, 0.4834], ["O", 0.0702, 0.9987, 0.88], ["Al", 0.5981, 0.7584, 0.8527], ["Sc", 0.9836, 0.1761, 0.8608], ["O", 0.5782, 0.0385, 0.6675], ["Sc", 0.876, 0.2842, 0.64], ["Al", 0.6275, 0.5661, 0.618], ["Sc", 0.9823, 0.6065, 0.2759]]}, "run_times": ["r²SCAN and HSE06 on the channel's crystal in our DFT code (8 atoms): 8 s on 16 vCPUs (Intel Xeon).", "melt, quench and vibrations of the glass with PET-MAD, 6 runs (120 atoms): 1,239 to 2,184 s each on 4 vCPUs (AMD EPYC, Intel Xeon).", "r²SCAN relaxation of the glass in our DFT code, 6 runs (120 atoms): 134 to 387 s each on 16 vCPUs (AMD EPYC).", "levels of the glass in our DFT code, once with HSE06 and twice with dielectric-dependent PBE0, 6 runs (120 atoms): 192 to 407 s each on 16 vCPUs (AMD EPYC).", "melt and quench of the insulator on the channel with PET-MAD, 10 runs (289 atoms): 749 to 1,303 s each on 16 vCPUs (AMD EPYC, Intel Xeon).", "r²SCAN relaxation of the stack in our DFT code, 10 runs (385 atoms): 165 to 836 s each on 16 vCPUs (AMD EPYC, Intel Xeon)."]}